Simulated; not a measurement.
{"formula": "ZnCr2Se4", "space_group": "Fd-3m", "property": "relaxed structure and ground state", "method": {"name": "vdW-DF2", "program": "VASP 6.6.1", "in_general": "The crystal is relaxed with density functional theory in VASP, a plane-wave PAW code, using vdW-DF2, a nonlocal van der Waals functional, with spin. DFT starts from a learned potential's guess (PET-MAD or PET-OMat) where that lies near the starting structure, and from the starting structure too where the guess goes far. A few collinear magnetic orders are tried wherever a moment survives, and the relaxation keeps the starting symmetry unless such an order lowers it. All this is at 0 K, for perfectly ordered crystals, without zero-point energy, spin–orbit coupling or a Hubbard U. VASP gives the energies, forces and stresses, and our own optimiser moves the atoms and the cell, with the stress corrected for the finite cutoff.", "caveats": ["This functional's exchange is a GGA's, which makes a magnetic insulator's gap far too narrow, or closes it. In our test rev-vdW-DF2 gave NiCl₂ 1.0 eV, where HSE06 gave 4.2."]}, "notes": ["This functional's exchange is a GGA's, which makes a magnetic insulator's gap far too narrow, or closes it. In our test rev-vdW-DF2 gave NiCl₂ 1.0 eV, where HSE06 gave 4.2."], "values": {"volume_Å3_per_atom": 23.12, "density_g_per_cm3": 4.98, "formation_energy_eV_per_atom": -0.628, "band_gap_eV": 0.27, "least_direct_gap_eV": 0.35, "magnetic_order": "ferromagnetic", "net_spin_moment_μB_per_formula_unit": 6.0, "largest_atomic_spin_moment_μB": 2.89}, "structure": {"origin_choice": 2, "cell": {"a": 10.899}, "sites": [["Zn", "8a", 0.125, 0.125, 0.125], ["Cr", "16d", 0.5, 0.5, 0.5], ["Se", "32e", 0.2603, 0.2603, 0.2603]], "relaxed_in": "vdW-DF2", "starting_structure": "a calculated one from the Materials Project", "before_relaxation": {"space_group": "Fd-3m", "origin_choice": 2, "cell": {"a": 10.542}, "sites": [["Zn", "8a", 0.125, 0.125, 0.125], ["Cr", "16d", 0.5, 0.5, 0.5], ["Se", "32e", 0.2596, 0.2596, 0.2596]]}}, "notes_on_the_results": {"notes": ["Relaxed ZnCr₂Se₄: space group Fd-3m, 14 atoms in the primitive cell, 23.12 Å³ per atom, 4.98 g/cm³", "Neighbours: Zn has 4 Se at 2.55 Å [ZnSe₄ tetrahedron]. Cr has 6 Se at 2.62 Å [CrSe₆ octahedron, angles 85 to 95°]. Se has 1 Zn at 2.55 Å and 3 Cr at 2.62 Å. The shortest Cr–Cr distance is 3.85 Å.", "Formation energy: −0.628 eV per atom, from hcp Zn (space group P6_3/mmc), antiferromagnetic bcc Cr (space group Im-3m) and trigonal Se (space group P3_121).", "Magnetism: ferromagnetic, with a net moment of 6.00 μB per formula unit (μ₀M = 0.432 T). The moments within atomic spheres, whose radii are about 0.4 of each atom's shortest bond and so grow with it, are Cr 2.89, Se −0.07 μB.", "This is the lowest state found from six collinear starts. On the structure relaxed from parallel spins, rougher runs with fewer k-points give the states these energies in meV per Cr, by the share of Cr–Cr pairs that are opposed: parallel, 0; 1/4 at 3.85 Å and half at 6.67 Å, +4.8; 1/3 at 3.85 Å and 2/3 at 6.67 Å, +6.0; 2/3 at 3.85 Å and 1/3 at 6.67 Å, +21. With each relaxed and with the full k-points, the best other state lies 4.7 meV per Cr higher. The gap depends on that small lead: on the k-points of the final runs in vdW-DF2, the opposed order at +4.7 meV per Cr has a gap about 0.5 eV wider than this one's. The list leaves out further states, from +30 up.", "Band gap (vdW-DF2): 0.27 eV, from the top of the valence bands at a point near k = (0.29, 0.19, 0) in the majority spin to the bottom of the conduction bands at Γ in the other. At their nearest, the two edges' k-points lie 0.20 Å⁻¹ apart. The least direct gap within one spin is 0.35 eV, at Γ. Here k is in the reciprocal axes of the conventional cell."]}, "run_times": {"this_calculation": ["VASP, vdW-DF2 single point, 6 runs (14 atoms): from 33 s (3×3×3 k-mesh, light settings) to 2.1 min (4×4×4 k-mesh, spin-polarised) on 16 vCPUs (AMD EPYC), summing to 7.1 min.", "VASP, vdW-DF2 single point, 4 runs (28 atoms, spin-polarised): from 2.4 min (16 k-points, light settings) to 4.3 min (32 k-points) on 32 vCPUs, summing to 14 min.", "The learned potential PET-OMat, finite-difference Hessian to precondition DFT's relaxation, 2 runs: 9 s (14 atoms) and 12 s (28 atoms) on 4 vCPUs.", "VASP, vdW-DF2 relaxation (14 atoms, 3×3×3 k-mesh, spin-polarised, 3 steps): 2.8 min on 16 vCPUs (AMD EPYC).", "VASP, vdW-DF2 relaxation (28 atoms, 25 k-points, spin-polarised, 4 steps): 9.0 min on 32 vCPUs (Intel Xeon).", "VASP, vdW-DF2 single point with band energies (14 atoms, 4×4×4 k-mesh, bands at 47 k-points, spin-polarised): 9.5 min on 16 vCPUs (AMD EPYC).", "Together these used 17 vCPU-hours."]}}